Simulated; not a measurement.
{"property": "core-level binding energies and their shifts (XPS)", "surface": "amorphous HfO₂ with 6.7 OH per nm²", "species": "S (sulfur atom), adsorbed whole. It is bonded to 1 O of the surface. Within the slab 1 O–H bond opened and 1 O–H bond formed.", "structure_from": "r²SCAN+rVV10 in our DFT code relaxed it, after a search with a learned potential. It's the lowest structure found in which the adsorbate stays whole, and its reactions, which may lead lower, weren't searched for. In that functional it lies at -2.21 eV from the clean slab and the free adsorbate.", "series": ["Core levels after adsorption of single atoms on amorphous HfO₂ with 6.7 OH per nm², changing the element", "Core levels after adsorption of S on hydroxylated amorphous oxides, changing the oxide"], "slab": "The slab was cut from a glass that the learned potential PET-MAD-S 1.6 quenched from the melt, and that r²SCAN+rVV10 relaxed to zero stress. Its lower part is held, and carries three split water molecules. That potential placed the water, and annealed the slab, and r²SCAN+rVV10 then chose among several forms. Here its cell has 63 O, 28 Hf, 14 H and S in all, on 1.19 nm², which makes 0.84 of the added species per nm². This is one patch of 1.2 nm² of one glass, whose sites differ from each other and from other patches'.", "definition": "A binding energy is the energy that takes one electron out of that atom's core shell, with the other electrons relaxed and the nuclei held, as in the main line of an X-ray photoelectron spectrum (XPS). It counts from the clean face's vacuum level, with the substrate's own lines held where they are on the clean face, as spectra are aligned in practice. A measured spectrum counts from the sample's Fermi level, and so lies several eV lower, so it's the distances between the lines here, the substrate's included, that compare with one. A shift is this line less the other, so that a positive one is a higher binding energy. Its initial-state part is the change in the depth of the shell's Kohn–Sham level without a hole, and its final-state part is the rest, which is negative where the hole is better screened. Satellites, multiplets and vibrations are left out.", "method": "Plane-wave PAW DFT in VASP 6.6.1, in r²SCAN, HSE06 and PBEsol, all on that one structure, with a cutoff of 450 eV, real-space projectors, Gaussian smearing of 0.05 eV, the Γ point, and the Coulomb kernel cut off across the vacuum. The PAW files are O, Hf_sv_GW, H and S_GW. Each energy is the difference of two self-consistent total energies, with and without the hole (ΔSCF). The hole is spherical and has no spin, and the rest of the core is frozen. The runs have no spin. The electron leaves the slab. Our own classical correction turns the thin slab, with a hole in every cell, into a thick solid with one hole. It treats the hole as a charge in a layered dielectric (after Komsa and Pasquarello, Phys. Rev. Lett. 110, 095505, 2013), whose permittivity is the slab's own answer to a field in r²SCAN. With a hole the bands' fillings are held, with few or no empty bands, so VASP's warnings of too few bands and of their order are expected. The energy is minimised until a step gains under 3 meV, or for at most 16 steps (twice, if those still gain over 30), in PBEsol from the ground state's orbitals, and then in each other functional from the last one's. That aims at the state which grows out of the ground state, though where the hole pulls an empty level down, electrons can drift into it. Charges are Bader's, from critic2, and count the hole's own. They're only a rough guide to a shift, since a hole makes its atom's basin swell, and the border between two atoms of one element moves easily. So a species' gain of Bader electrons overstates what the hole draws from the slab, most of all where its atom is bonded to the surface. A bond here is a distance within about 0.4 Å of the sum of two covalent radii.", "scale": "The calculation gives only differences, so each functional is made to match one measured line of each element, which no shift depends on: S 2p3/2 at 170.2 eV in H2S gas (as given by Jolly, 1980); O 1s at 539.9 eV in H2O gas (as given by Ozaki et al., 2016); Hf 4f7/2 at 14.2 eV from the Fermi level in hafnium (as given by the X-Ray Data Booklet), with HSE06 made to match r²SCAN on HfCl4 gas instead. ", "known_errors": "Our lab check was on OH, water and small molecules on oxides, half of them on TiO₂. r²SCAN missed 14 measured shifts between two lines of one element in one sample by 0.30 eV on average, or 11% of their mean size (HSE06 by 0.31 eV and PBEsol by 0.29 eV), and by 1.1 at most, and had the right sign in 14 of the 14 of 0.2 eV or more. It missed 4 distances between lines of unlike elements by 0.34 eV on average, or 0.16% (HSE06 by 0.26 eV and PBEsol by 0.53 eV), and by 0.5 at most. That met our own marks. It had no case like this one, with such a species on this sort of substrate, so these values' errors may be larger. The scale of Hf is set in a metallic crystal, and carries over to other materials less well. On such scales r²SCAN's binding energies of gases were off from measurements by -0.1 to +0.1 eV for Sn, -1.2 to -0.3 eV for Ti, -1.1 to -0.3 eV for Cr, +0.3 to +0.4 eV for Fe and +0.2 to +0.9 eV for Co (at most 0.3%), and no other element was tested. A distance between such a line and another element's has that error too, and shifts between like compounds should be surer. On the molecules by which we chose the PAW files, r²SCAN's shifts differed on average from those of all-electron PySCF, whose whole core relaxes, by 0.29 eV for S (6%; 6 molecules; 0.05 eV in the final-state part alone), 0.03 eV for O (2%; 8 molecules; 0.05 eV in the final-state part alone) and 0.04 eV for Hf (2%; 3 molecules; 0.25 eV in the final-state part alone). In tests on a few insulators and semiconductors, a line moved by 0.03 eV on average and 0.16 at most with the holes twice as far apart, at the same coverage (21 holes, in PBEsol); by 0.03 eV on average and 0.10 at most with a thicker slab (9 holes, in PBEsol); by 0.01 eV on average and 0.08 at most with a finer k-mesh (15 holes, in PBEsol); by 0.03 eV on average and 0.13 at most with a cutoff of 600 eV and exact projectors (9 holes, in r²SCAN). Between our thin slabs of one compound, the distance of the substrate's own lines from each other varies by up to about 0.4 eV (0.7 in SrTiO₃). No shift of a surface species from a free molecule was checked against measurements, and such a one also has the error of the face's vacuum level. The lines are for this coverage, and include the field of the species in the other cells. In three PBEsol tests outside metals, a quarter of the coverage moved a line by 0.14 to 0.37 eV, or 14 to 27% of the species' change to the vacuum level. A line also depends on its structure: bonds 0.02 Å shorter moved one molecule's Hf 4f by 0.22 eV.", "substrate": {"about": "Its own lines are of a hole on one atom near the clean slab's middle, which is only 6 Å under its outermost atoms, moved by their initial-state shifts to the mean of that element's atoms there.", "binding_energy_eV": {"Hf 4f7/2": {"r²SCAN": 20.53, "HSE06": 20.5, "PBEsol": 20.19}, "O 1s": {"r²SCAN": 534.35, "HSE06": 534.35, "PBEsol": 534.51}}, "standard_deviation_of_those_atoms'_levels_in_r²SCAN_eV": {"Hf": 0.2, "O": 0.3}, "electronic_permittivity_in_the_slab's_middle_in_r²SCAN": 4.4, "change_of_the_vacuum_level_from_the_clean_face's_in_r²SCAN_eV": 0.07}, "lines": [{"line": "S 2p3/2", "atom": "S1", "which_is": "S, bonded to O of the surface", "atoms_like_it_with_itself": 1, "bond_lengths_ang": {"surface O": [1.74]}, "height_over_the_clean_face's_outermost_heavy_atom_ang": -0.8, "binding_energy_eV": {"r²SCAN": 167.25, "HSE06": 167.33, "PBEsol": 167.31}, "shifts": [{"from": "free H2S's S bonded to 2 H", "eV": {"r²SCAN": -2.95, "HSE06": -2.87, "PBEsol": -2.89}, "initial-state_part_in_r²SCAN_eV": -0.34, "final-state_part_in_r²SCAN_eV": -2.61}], "in_r²SCAN": {"bader_charge_without_and_with_the_hole_e": [-0.22, 0.09], "species'_gain_of_bader_electrons_with_the_hole": 0.69, "correction_for_the_hole's_images_already_included_eV": 2.57}}, {"line": "O 1s", "atom": "O2", "which_is": "surface O bonded to 2 Hf, and to S of the species", "atoms_like_it_with_itself": 1, "bond_lengths_ang": {"Hf": [2.17, 2.25], "species S": [1.74]}, "hydrogen_bonds": ["accepted from O, 1.88 Å from the H"], "height_over_the_clean_face's_outermost_heavy_atom_ang": -2.1, "binding_energy_eV": {"r²SCAN": 536.07, "HSE06": 536.02, "PBEsol": 536.16}, "shifts": [{"from": "the substrate's own line", "eV": {"r²SCAN": 1.72, "HSE06": 1.68, "PBEsol": 1.64}, "initial-state_part_in_r²SCAN_eV": 1.51, "final-state_part_in_r²SCAN_eV": 0.21}], "in_r²SCAN": {"bader_charge_without_and_with_the_hole_e": [-1.12, -0.71], "correction_for_the_hole's_images_already_included_eV": 2.53}}, {"line": "O 1s", "atom": "O3", "which_is": "surface O bonded to 2 H and Hf", "atoms_like_it_with_itself": 1, "bond_lengths_ang": {"H": [0.98, 1.01], "Hf": [2.18]}, "hydrogen_bonds": ["donated to O, 1.67 Å from the H", "donated to O, 1.88 Å from the H"], "height_over_the_clean_face's_outermost_heavy_atom_ang": -1.5, "binding_energy_eV": {"r²SCAN": 538.05, "HSE06": 538.07, "PBEsol": 537.93}, "shifts": [{"from": "the substrate's own line", "eV": {"r²SCAN": 3.7, "HSE06": 3.72, "PBEsol": 3.42}, "initial-state_part_in_r²SCAN_eV": 2.06, "final-state_part_in_r²SCAN_eV": 1.64}], "in_r²SCAN": {"bader_charge_without_and_with_the_hole_e": [-1.38, -0.86], "correction_for_the_hole's_images_already_included_eV": 2.57}}], "agreement_of_the_functionals": {"shifts_whose_sign_they_agree_on": 3, "shifts_whose_sign_they_disagree_on": 0, "their_mean_span": "0.15 eV, or 6% of the shifts' mean size"}, "clean_face's_top_atoms'_binding_energies_in_r²SCAN_eV": ["O bonded to H and 2 Hf, 2.6 Å deep: 535.39", "O bonded to H and 2 Hf, 1.3 Å deep: 536.52", "O bonded to H and Hf, 1.5 Å deep: 535.20", "O bonded to 3 Hf, 3.4 Å deep: 534.43", "O bonded to 4 Hf, 3.5 Å deep: 533.94", "O bonded to 4 Hf, 3.2 Å deep: 534.44"], "structure": {"about": "In Å, with z along the outward normal. The atoms with lines are numbered, and the rest of the species and the slab's nearest atoms follow.", "cell_ang": [[11.045, 0.0, 0.0], [-0.301, 10.819, 0.0], [0.0, 0.0, 23.0]], "atoms": ["S1 0.00 0.00 0.00", "O2 -0.83 -0.84 -1.28", "O3 -0.22 -3.55 -0.65", "H -0.53 -2.62 -0.74", "H -0.84 -4.11 -0.09", "Hf 0.87 -0.18 -2.45", "Hf 0.71 -4.49 -2.38", "Hf -2.07 1.02 -1.51", "O -0.85 -5.78 -1.87", "O -1.68 -5.34 0.67", "O -2.67 -0.07 -3.15", "O -0.52 1.56 -2.62", "O 1.18 -2.41 -2.79", "O -3.68 -0.40 -0.95", "O -0.05 -0.67 -4.15", "H -1.37 2.58 0.65", "H -1.03 -5.74 1.25", "O -2.02 2.62 -0.06", "O 2.73 -4.31 -2.05", "H -0.94 -6.25 -2.78", "H -3.63 -4.15 0.30"]}, "run_times": ["the ground state of a slab in VASP, in PBEsol and then r²SCAN and then HSE06, with its answer to a field (106 atoms): 2,340 s on 16 vCPUs (AMD EPYC).", "a core hole of a slab in VASP, in PBEsol and then r²SCAN and then HSE06, 3 runs (106 atoms): 899 to 1,479 s each on 16 vCPUs (AMD EPYC)."]}